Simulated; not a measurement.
{"formula": "In(SeO3)F", "space_group": "P-1", "property": "effective masses", "method": {"name": "r²SCAN without spin–orbit coupling or phonons, as the bare bands' conductivity masses, averaged over each edge's carriers at 300 K", "program": "The DFT code and BoltzTraP2 26.3.1", "known_error": "In our tests against HSE06 with spin–orbit coupling, r²SCAN's mean masses were 8% off for the electrons of 12 semiconductors and 13% off for the holes of nine, which were mostly too light."}, "notes": ["A carrier's mass is the harmonic mean over directions.", "The distance to the next band is the least at one k-point, among the states within 0.1 eV of the edge.", "Coordinates of k are in the reciprocal axes of the conventional cell.", "The remaining notes are on the crystal's structure and ground state.", "The gap in r²SCAN is typically 20 to 30% too narrow, by our tests."], "values": {"electron_mass_mₑ": 0.84, "electron_masses_by_direction_mₑ": {"at 33° from the normal to the bc plane": 0.7, "at 21° from [1−1−1]": 0.75, "at 5° from [110]": 1.3}, "electron_density_of_states_mass_mₑ": 0.84, "effective_density_of_conduction_states_at_300_K_per_cm3": 1.9e+19, "conduction_bottom_at": "Γ", "distance_to_the_next_conduction_band_eV": 1.0, "hole_mass_mₑ": 2.7, "hole_masses_by_direction_mₑ": {"at 2° from [111]": 1.2, "at 20° from [1−10]": 4.7, "at 17° from [11−1]": 12}, "hole_density_of_states_mass_mₑ": 4.3, "effective_density_of_valence_states_at_300_K_per_cm3": 2.3e+20, "valence_top_at": "zone-boundary point k = (0.5, −0.5, 0)", "distance_to_the_next_valence_band_eV": 0.48}, "structure": {"cell": {"a": 4.195, "b": 6.478, "c": 6.551, "alpha": 100.99, "beta": 100.52, "gamma": 90.28}, "sites": [["In", "2i", 0.0713, 0.1767, 0.2428], ["Se", "2i", 0.2013, 0.3326, 0.7885], ["O", "2i", 0.0172, 0.8438, 0.108], ["O", "2i", 0.1057, 0.5113, 0.2806], ["O", "2i", 0.2349, 0.1703, 0.5622], ["F", "2i", 0.4359, 0.8059, 0.7904]], "relaxed_in": "r²SCAN", "starting_structure": "a calculated one from the Open Quantum Materials Database"}, "ground_state": {"method": "r²SCAN", "program": "dft", "energy_above_hull_meV_per_atom": 0, "magnetic_order": "none"}, "run_times": {"this_property": ["r²SCAN single point with band energies, 5 runs (12 atoms, 60 k-points): from 10 s (bands at 300 k-points) to 12 s (bands at 162 k-points) on 16 vCPUs (AMD EPYC), summing to 53 s.", "BoltzTraP2, band interpolation and Boltzmann transport (12 atoms, 3 bands, 694 irreducible k-points): 11 s on 4 vCPUs (AMD EPYC).", "Together these used 15 vCPU-minutes."]}}